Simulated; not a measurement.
{"formula": "Y2PdGeSi", "space_group": "C2/m", "property": "band gap", "method": {"name": "HSE06, without phonons or spin–orbit coupling", "program": "dft", "known_error": "In our tests HSE06 closed several narrow gaps, of up to 0.3 eV, and an optical one of 0.75 eV. A zero can also be false where the real crystal has a lower symmetry."}, "notes": ["The remaining notes are on the crystal's structure and ground state.", "r²SCAN can give a metal moments that are too large, or that the real one lacks, and can choose the wrong order."], "values": {"band_gap_eV": 0.0, "sizes_of_the_largest_moments_within_atomic_spheres_μB": {"Y": 0.15}}, "structure": {"cell": {"a": 10.591, "b": 4.248, "c": 10.238, "beta": 118.11}, "sites": [["Y", "4i", 0.0032, 0, 0.3259], ["Y", "4i", 0.1865, 0, 0.1081], ["Pd", "4i", 0.2692, 0, 0.6308], ["Ge", "4i", 0.4799, 0, 0.1178], ["Si", "4i", 0.368, 0, 0.4358]], "relaxed_in": "r²SCAN", "starting_structure": "a calculated one from the Open Quantum Materials Database"}, "ground_state": {"method": "r²SCAN", "program": "dft", "energy_above_hull_meV_per_atom": 0, "band_gap_eV": 0.0, "magnetic_order": "ferromagnetic"}, "notes_on_the_results": {"notes": ["Neither spin has a gap at the Fermi level in HSE06."]}, "run_times": {"this_property": ["HSE06 single point with band energies (10 atoms, 100 k-points, bands at 10 k-points, spin-polarised): 68 s on 16 vCPUs (AMD EPYC)."]}}